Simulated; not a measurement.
{"formula": "CsCuF6", "space_group": "R-3m", "property": "orbital make-up of the electronic states", "method": {"name": "r²SCAN, with Löwdin's projections of the states", "program": "our DFT code", "known_error": "In our tests on 61 crystals, our DFT code and VASP agreed within 0.05 eV on a centre and 1 point on a share nine times in ten, but another choice of orbitals often changes a share by 10 to 60% of itself, and typically moves a centre by 0.1 eV, or by 0.3 for an early metal's d and 0.7 for a metal's p."}, "notes": ["Our DFT code projects the states on free atoms' orbitals, made orthogonal by Löwdin's method, and our own script averages over energy, so counts and shares are approximate.", "A shell's centre is the mean energy of the middle 80% of its filled states, over all its element's atoms, and its marks are the means around their 10% and 90% points. Its count includes its share of the bonds, so a formally empty shell has one too.", "What a shell has below the lowest energy that is counted, as in the 2s bands of N, O and F, is left out, so its count can be short.", "Energies are from the valence-band top, and states are counted down to −12 eV, or −17 for Cs 5p. A shell may have gaps between its marks, so its centre is a mean and needn't be a level. Weight in a distant band can pull a mark far out, and the centre too.", "The shares of the highest filled and the lowest empty state are means over any states that are degenerate with them. Those within 0.3 eV can differ, since a flatter band nearby can outweigh that state.", "The rest of the states lies in shells that aren't named, such as most elements' outer s, or in no orbital, as between the atoms. Most metals' empty p shells aren't projected on, so their neighbours' counts and shares take in part of that weight.", "The empty d shell of Cs isn't projected on, so the other atoms' shares take in part of that weight.", "These states are calculated without spin–orbit coupling, which would split Cs 5p.", "The remaining notes are on the crystal's structure and ground state.", "In our tests on oxides and fluorides of Cu or Ag that is beyond divalent, the gap in r²SCAN was typically 45 to 65% narrower than HSE06's, which may itself be too wide."], "values": {"filled_shells": {"Cs 5p": {"electrons_per_atom": 5.9, "centre_eV": -3.4, "lower_mark_eV": -4.0, "upper_mark_eV": -2.0}, "Cu 3d": {"electrons_per_atom": 8.4, "centre_eV": -5.05, "lower_mark_eV": -5.6, "upper_mark_eV": -2.1}, "F 2p": {"electrons_per_atom": 5.5, "centre_eV": -1.43, "lower_mark_eV": -4.4, "upper_mark_eV": -0.3}}, "shares_within_0.3_eV_of_the_valence_band_top_percent": {"F 2p": 99, "the rest": 1}, "shares_within_0.3_eV_of_the_conduction_band_bottom_percent": {"F 2p": 65, "Cu 3d": 32, "the rest": 3}, "shares_of_the_highest_filled_state_percent": {"F 2p": 100}, "shares_of_the_lowest_empty_state_percent": {"F 2p": 63, "Cu 3d": 34, "the rest": 3}}, "structure": {"cell": {"a": 7.752, "c": 7.795}, "sites": [["Cs", "3a", 0, 0, 0], ["Cu", "3b", 0, 0, 0.5], ["F", "18h", 0.1066, 0.8934, 0.6314]], "relaxed_in": "r²SCAN", "starting_structure": "a calculated one from the Alexandria database"}, "ground_state": {"method": "r²SCAN", "program": "our DFT code", "energy_above_hull_meV_per_atom": 35, "magnetic_order": "none"}, "notes_on_the_results": {"notes": ["The highest energy at which Cs 5p holds most of the states is −3.02 eV, and the next band begins 0.05 eV above that.", "The remaining notes are on the crystal's structure and ground state.", "Another structure of this formula, one from Alexandria in space group R-3m too but with its atoms arranged differently, lies 10 meV per atom below the crystal."]}, "run_times": {"this_property": ["Our DFT code, r²SCAN single point with density of states (8 atoms, 5×5×5 k-mesh, 11×11×11 k-mesh for the density of states): 7 s on 16 vCPUs (Intel Xeon)."]}}